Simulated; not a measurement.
{"material": "amorphous Tb₂O₃ on GaN", "family": "amorphous insulators on GaN and silicon carbide", "design": {"channel": "GaN", "host": "Tb", "guest": null, "share": 0.5, "nitrogen": 0}, "what": "one periodic stack of amorphous Tb₂O₃ and GaN(0001), with two interfaces", "formula": "Ga120Tb40H18N120O69", "method": "Quenched from the melt with the learned potential PET-MAD, and partly relaxed in r²SCAN (our DFT code) with the channel's inner planes held. The barriers use this stack's line-up, HSE06 edges for the channel, and dielectric-dependent PBE0 edges for the vibrating glass. The channel is two mirrored halves, whose backs are capped with hydrogen and face each other across a gap.", "check_against_measurements": {"summary": "Barriers for holes were compared with 18 photoemission values from three groups, mostly of simple oxides on GaN. A change of insulator within one group's values was 0.63 eV off, against 1.03 eV for predicting no change, but among the metal oxides alone it was hardly better than predicting no change. Barriers for electrons failed the same check (1.6 eV off, no better than no change), and oxynitrides, the interface's own dipole and the other properties are unchecked.", "properties": {"barrier for holes": {"bar": "missed, with an error in a change of 0.63 eV, where 0.5 was allowed and predicting no change gives 1.03", "least_change_taken_as_resolved": "0.65 eV"}}, "failed": {"barrier for electrons": "an error in a change of 1.63 eV, against a bar of 0.50 and 1.60 for predicting no change"}}, "known_limit": "Against 12 measured cases on GaN and SiC, ten of this method's conduction edges were within about 0.8 eV, as often high as low. MgO's was about 3 eV too low, and that of an oxide of Al and Ti 1.5 eV too high. So a change in the barrier for electrons between insulators was no better than predicting none. Where our DFT code holds a lanthanide's 4f shell in the core, it uses pslibrary's PAW files with an added f projector. That projector was set by agreement with VASP, so a repeat in VASP isn't wholly independent.", "caveats": ["The learned potential treated Tb as Y. DFT has Tb with its 4f shell in the core, so the edges leave out any 4f levels.", "By our own rule, a cell is partly crystallised if its cations' strongest Bragg peak is over half a perfect crystal's. Glassy ones have 0.15 to 0.4 of it, and some lie between.", "The hybrid's gaps of these glasses can miss those of real films by about 2 eV either way. Silica's is 9.9 eV against a measured 8.9 (Afanas'ev and Stesmans, 2000), and MgO's barriers on GaN are 2.3 eV for holes and 0.1 for electrons, against a measured 1.2 and 2.8 (Supardan and colleagues, 2019)."], "quench_ps": 13.8, "partly_crystallised": false, "strongest_bragg_peak_of_the_cations": 0.385, "barriers_ev": {"electrons": 1.219, "holes": 0.786}, "r2scan_gap_at_one_k_point_ev": 2.31, "largest_force_left_ev_angstrom": 0.103, "structure_from_learned_potential": {"lattice_angstrom": [[9.567, 5.524, 0.0], [-9.567, 5.524, 0.0], [0.0, 0.0, 46.179]], "sites_fractional": [["Ga", 0.002, 0.5026, 0.6079], ["Ga", 0.179, 0.8482, 0.6082], ["Ga", 0.999, 0.9994, 0.6078], ["Ga", 0.1744, 0.332, 0.6092], ["Ga", 0.3317, 0.6677, 0.6114], ["Ga", 0.3351, 0.1669, 0.596], ["Ga", 0.503, 0.509, 0.608], ["Ga", 0.6689, 0.8351, 0.6009], ["Ga", 0.5122, 0.0065, 0.6083], ["Ga", 0.6654, 0.3364, 0.6085], ["Ga", 0.8408, 0.6699, 0.6094], ["Ga", 0.8405, 0.1733, 0.6115], ["N", 0.1716, 0.6753, 0.595], ["N", 0.347, 0.0053, 0.5914], ["N", 0.1651, 0.1639, 0.5922], ["N", 0.3339, 0.5041, 0.5945], ["N", 0.4992, 0.8319, 0.5943], ["N", 0.5006, 0.3403, 0.5929], ["N", 0.6739, 0.6705, 0.5932], ["N", 0.8341, 0.005, 0.5939], ["N", 0.676, 0.1745, 0.5944], ["N", 0.8314, 0.5011, 0.5938], ["N", 0.0058, 0.8363, 0.594], ["N", 0.0074, 0.3338, 0.5949], ["Ga", 0.1675, 0.6674, 0.5524], ["Ga", 0.3345, 0.9973, 0.5496], ["Ga", 0.1636, 0.1668, 0.5499], ["Ga", 0.3327, 0.5008, 0.5523], ["Ga", 0.4976, 0.8322, 0.5513], ["Ga", 0.5035, 0.3372, 0.5502], ["Ga", 0.6682, 0.666, 0.5508], ["Ga", 0.8347, 0.0028, 0.5511], ["Ga", 0.6688, 0.1681, 0.5522], ["Ga", 0.8334, 0.5004, 0.5519], ["Ga", 0.0005, 0.8331, 0.5519], ["Ga", 0.0006, 0.3331, 0.5525], ["N", 0.0, 0.5, 0.5375], ["N", 0.1667, 0.8333, 0.5375], ["N", 0.0, 0.0, 0.5375], ["N", 0.1667, 0.3333, 0.5375], ["N", 0.3333, 0.6667, 0.5375], ["N", 0.3333, 0.1667, 0.5375], ["N", 0.5, 0.5, 0.5375], ["N", 0.6667, 0.8333, 0.5375], ["N", 0.5, 0.0, 0.5375], ["N", 0.6667, 0.3333, 0.5375], ["N", 0.8333, 0.6667, 0.5375], ["N", 0.8333, 0.1667, 0.5375], ["Ga", 0.0, 0.5, 0.4951], ["Ga", 0.1667, 0.8333, 0.4951], ["Ga", 0.0, 0.0, 0.4951], ["Ga", 0.1667, 0.3333, 0.4951], ["Ga", 0.3333, 0.6667, 0.4951], ["Ga", 0.3333, 0.1667, 0.4951], ["Ga", 0.5, 0.5, 0.4951], ["Ga", 0.6667, 0.8333, 0.4951], ["Ga", 0.5, 0.0, 0.4951], ["Ga", 0.6667, 0.3333, 0.4951], ["Ga", 0.8333, 0.6667, 0.4951], ["Ga", 0.8333, 0.1667, 0.4951], ["N", 0.1667, 0.6667, 0.4812], ["N", 0.3333, 1.0, 0.4812], ["N", 0.1667, 0.1667, 0.4812], ["N", 0.3333, 0.5, 0.4812], ["N", 0.5, 0.8333, 0.4812], ["N", 0.5, 0.3333, 0.4812], ["N", 0.6667, 0.6667, 0.4812], ["N", 0.8333, 1.0, 0.4812], ["N", 0.6667, 0.1667, 0.4812], ["N", 0.8333, 0.5, 0.4812], ["N", 0.0, 0.8333, 0.4812], ["N", 1.0, 0.3333, 0.4812], ["Ga", 0.1667, 0.6667, 0.4389], ["Ga", 0.3333, 1.0, 0.4389], ["Ga", 0.1667, 0.1667, 0.4389], ["Ga", 0.3333, 0.5, 0.4389], ["Ga", 0.5, 0.8333, 0.4389], ["Ga", 0.5, 0.3333, 0.4389], ["Ga", 0.6667, 0.6667, 0.4389], ["Ga", 0.8333, 1.0, 0.4389], ["Ga", 0.6667, 0.1667, 0.4389], ["Ga", 0.8333, 0.5, 0.4389], ["Ga", 0.0, 0.8333, 0.4389], ["Ga", 1.0, 0.3333, 0.4389], ["N", 0.0, 0.5, 0.425], ["N", 0.1667, 0.8333, 0.425], ["N", 0.0, 0.0, 0.425], ["N", 0.1667, 0.3333, 0.425], ["N", 0.3333, 0.6667, 0.425], ["N", 0.3333, 0.1667, 0.425], ["N", 0.5, 0.5, 0.425], ["N", 0.6667, 0.8333, 0.425], ["N", 0.5, 0.0, 0.425], ["N", 0.6667, 0.3333, 0.425], ["N", 0.8333, 0.6667, 0.425], ["N", 0.8333, 0.1667, 0.425], ["Ga", 0.0, 0.5, 0.3826], ["Ga", 0.1667, 0.8333, 0.3826], ["Ga", 0.0, 0.0, 0.3826], ["Ga", 0.1667, 0.3333, 0.3826], ["Ga", 0.3333, 0.6667, 0.3826], ["Ga", 0.3333, 0.1667, 0.3826], ["Ga", 0.5, 0.5, 0.3826], ["Ga", 0.6667, 0.8333, 0.3826], ["Ga", 0.5, 0.0, 0.3826], ["Ga", 0.6667, 0.3333, 0.3826], ["Ga", 0.8333, 0.6667, 0.3826], ["Ga", 0.8333, 0.1667, 0.3826], ["N", 0.1667, 0.6667, 0.3688], ["N", 0.3333, 1.0, 0.3688], ["N", 0.1667, 0.1667, 0.3688], ["N", 0.3333, 0.5, 0.3688], ["N", 0.5, 0.8333, 0.3688], ["N", 0.5, 0.3333, 0.3688], ["N", 0.6667, 0.6667, 0.3688], ["N", 0.8333, 1.0, 0.3688], ["N", 0.6667, 0.1667, 0.3688], ["N", 0.8333, 0.5, 0.3688], ["N", 0.0, 0.8333, 0.3688], ["N", 1.0, 0.3333, 0.3688], ["H", 0.3333, 1.0, 0.3467], ["H", 0.1667, 0.1667, 0.3467], ["H", 0.3333, 0.5, 0.3467], ["H", 0.5, 0.8333, 0.3467], ["H", 0.6667, 0.6667, 0.3467], ["H", 0.6667, 0.1667, 0.3467], ["H", 0.8333, 0.5, 0.3467], ["H", 0.0, 0.8333, 0.3467], ["H", 1.0, 0.3333, 0.3467], ["Ga", 0.9936, 0.5012, 0.9966], ["Ga", 0.164, 0.8339, 0.998], ["Ga", 0.9947, 0.0041, 0.9993], ["Ga", 0.1649, 0.3299, 0.9996], ["Ga", 0.3285, 0.66, 0.999], ["Ga", 0.3343, 0.1603, 0.0007], ["Ga", 0.5021, 0.4933, 0.9995], ["Ga", 0.6604, 0.826, 0.0017], ["Ga", 0.4951, 0.9897, 0.9996], ["Ga", 0.6657, 0.3331, 0.0004], ["Ga", 0.8369, 0.6743, 0.9982], ["Ga", 0.8317, 0.1671, 0.0086], ["N", 0.1625, 0.6646, 0.0123], ["N", 0.3319, 0.9933, 0.0142], ["N", 0.1658, 0.1643, 0.0136], ["N", 0.3338, 0.4963, 0.0131], ["N", 0.4939, 0.8256, 0.0145], ["N", 0.4987, 0.3286, 0.0148], ["N", 0.6667, 0.6627, 0.014], ["N", 0.8271, 0.9973, 0.0151], ["N", 0.6616, 0.1622, 0.014], ["N", 0.832, 0.5033, 0.0131], ["N", 0.0006, 0.8389, 0.0131], ["N", 0.9992, 0.3358, 0.0136], ["Ga", 0.1663, 0.6669, 0.055], ["Ga", 0.3325, 0.9985, 0.0561], ["Ga", 0.1668, 0.1663, 0.0558], ["Ga", 0.3343, 0.5002, 0.0556], ["Ga", 0.4985, 0.832, 0.0563], ["Ga", 0.4996, 0.3331, 0.0564], ["Ga", 0.667, 0.6651, 0.056], ["Ga", 0.833, 0.9978, 0.0575], ["Ga", 0.6636, 0.166, 0.0571], ["Ga", 0.834, 0.5013, 0.0554], ["Ga", 0.0005, 0.8337, 0.0555], ["Ga", 0.0026, 0.3367, 0.0567], ["N", 0.0, 0.5, 0.0701], ["N", 0.1667, 0.8333, 0.0701], ["N", 0.0, 0.0, 0.0701], ["N", 0.1667, 0.3333, 0.0701], ["N", 0.3333, 0.6667, 0.0701], ["N", 0.3333, 0.1667, 0.0701], ["N", 0.5, 0.5, 0.0701], ["N", 0.6667, 0.8333, 0.0701], ["N", 0.5, 0.0, 0.0701], ["N", 0.6667, 0.3333, 0.0701], ["N", 0.8333, 0.6667, 0.0701], ["N", 0.8333, 0.1667, 0.0701], ["Ga", 0.0, 0.5, 0.1125], ["Ga", 0.1667, 0.8333, 0.1125], ["Ga", 0.0, 0.0, 0.1125], ["Ga", 0.1667, 0.3333, 0.1125], ["Ga", 0.3333, 0.6667, 0.1125], ["Ga", 0.3333, 0.1667, 0.1125], ["Ga", 0.5, 0.5, 0.1125], ["Ga", 0.6667, 0.8333, 0.1125], ["Ga", 0.5, 0.0, 0.1125], ["Ga", 0.6667, 0.3333, 0.1125], ["Ga", 0.8333, 0.6667, 0.1125], ["Ga", 0.8333, 0.1667, 0.1125], ["N", 0.1667, 0.6667, 0.1263], ["N", 0.3333, 1.0, 0.1263], ["N", 0.1667, 0.1667, 0.1263], ["N", 0.3333, 0.5, 0.1263], ["N", 0.5, 0.8333, 0.1263], ["N", 0.5, 0.3333, 0.1263], ["N", 0.6667, 0.6667, 0.1263], ["N", 0.8333, 1.0, 0.1263], ["N", 0.6667, 0.1667, 0.1263], ["N", 0.8333, 0.5, 0.1263], ["N", 0.0, 0.8333, 0.1263], ["N", 1.0, 0.3333, 0.1263], ["Ga", 0.1667, 0.6667, 0.1687], ["Ga", 0.3333, 1.0, 0.1687], ["Ga", 0.1667, 0.1667, 0.1687], ["Ga", 0.3333, 0.5, 0.1687], ["Ga", 0.5, 0.8333, 0.1687], ["Ga", 0.5, 0.3333, 0.1687], ["Ga", 0.6667, 0.6667, 0.1687], ["Ga", 0.8333, 1.0, 0.1687], ["Ga", 0.6667, 0.1667, 0.1687], ["Ga", 0.8333, 0.5, 0.1687], ["Ga", 0.0, 0.8333, 0.1687], ["Ga", 1.0, 0.3333, 0.1687], ["N", 0.0, 0.5, 0.1826], ["N", 0.1667, 0.8333, 0.1826], ["N", 0.0, 0.0, 0.1826], ["N", 0.1667, 0.3333, 0.1826], ["N", 0.3333, 0.6667, 0.1826], ["N", 0.3333, 0.1667, 0.1826], ["N", 0.5, 0.5, 0.1826], ["N", 0.6667, 0.8333, 0.1826], ["N", 0.5, 0.0, 0.1826], ["N", 0.6667, 0.3333, 0.1826], ["N", 0.8333, 0.6667, 0.1826], ["N", 0.8333, 0.1667, 0.1826], ["Ga", 0.0, 0.5, 0.225], ["Ga", 0.1667, 0.8333, 0.225], ["Ga", 0.0, 0.0, 0.225], ["Ga", 0.1667, 0.3333, 0.225], ["Ga", 0.3333, 0.6667, 0.225], ["Ga", 0.3333, 0.1667, 0.225], ["Ga", 0.5, 0.5, 0.225], ["Ga", 0.6667, 0.8333, 0.225], ["Ga", 0.5, 0.0, 0.225], ["Ga", 0.6667, 0.3333, 0.225], ["Ga", 0.8333, 0.6667, 0.225], ["Ga", 0.8333, 0.1667, 0.225], ["N", 0.1667, 0.6667, 0.2388], ["N", 0.3333, 1.0, 0.2388], ["N", 0.1667, 0.1667, 0.2388], ["N", 0.3333, 0.5, 0.2388], ["N", 0.5, 0.8333, 0.2388], ["N", 0.5, 0.3333, 0.2388], ["N", 0.6667, 0.6667, 0.2388], ["N", 0.8333, 1.0, 0.2388], ["N", 0.6667, 0.1667, 0.2388], ["N", 0.8333, 0.5, 0.2388], ["N", 0.0, 0.8333, 0.2388], ["N", 1.0, 0.3333, 0.2388], ["H", 0.3333, 1.0, 0.2609], ["H", 0.1667, 0.1667, 0.2609], ["H", 0.3333, 0.5, 0.2609], ["H", 0.5, 0.8333, 0.2609], ["H", 0.6667, 0.6667, 0.2609], ["H", 0.6667, 0.1667, 0.2609], ["H", 0.8333, 0.5, 0.2609], ["H", 0.0, 0.8333, 0.2609], ["H", 1.0, 0.3333, 0.2609], ["O", 0.03, 0.3131, 0.8877], ["O", 0.2108, 0.4151, 0.7921], ["Tb", 0.3588, 0.9345, 0.8012], ["Tb", 0.6827, 0.1965, 0.6749], ["O", 0.2774, 0.256, 0.7588], ["Tb", 0.7927, 0.0873, 0.7548], ["O", 0.5182, 0.479, 0.9595], ["Tb", 0.0387, 0.9093, 0.8195], ["O", 0.5719, 0.0567, 0.7828], ["O", 0.3302, 0.3128, 0.857], ["O", 0.584, 0.3055, 0.7582], ["Tb", 0.8097, 0.7621, 0.7437], ["O", 0.7184, 0.1747, 0.723], ["O", 0.2141, 0.3039, 0.6471], ["O", 0.442, 0.3675, 0.6931], ["O", 0.9815, 0.4948, 0.9572], ["O", 0.9876, 0.0033, 0.6465], ["O", 0.1178, 0.389, 0.6941], ["O", 0.8656, 0.9167, 0.9037], ["Tb", 0.365, 0.626, 0.8098], ["O", 0.4606, 0.2691, 0.9048], ["O", 0.1571, 0.1023, 0.9052], ["O", 0.2721, 0.9554, 0.7561], ["O", 0.1405, 0.7574, 0.6954], ["O", 0.3189, 0.6446, 0.9583], ["Tb", 0.3562, 0.1881, 0.6661], ["O", 0.1141, 0.8871, 0.8643], ["Tb", 0.1319, 0.0497, 0.7391], ["Tb", 0.8109, 0.2876, 0.8788], ["Tb", 0.3065, 0.0928, 0.8724], ["O", 0.286, 0.0749, 0.8201], ["O", 0.2023, 0.643, 0.8992], ["O", 0.5132, 0.5827, 0.7793], ["Tb", 0.6879, 0.5981, 0.8035], ["O", 0.5345, 0.0075, 0.6469], ["O", 0.6984, 0.8649, 0.7576], ["O", 0.9861, 0.4979, 0.6457], ["Tb", 0.0238, 0.1701, 0.6779], ["Tb", 0.4879, 0.0779, 0.7379], ["O", 0.3822, 0.9758, 0.9], ["O", 0.6517, 0.6047, 0.7165], ["Tb", 0.6632, 0.2555, 0.8093], ["Tb", 0.699, 0.7802, 0.8712], ["O", 0.8704, 0.282, 0.7795], ["Tb", 0.3576, 0.8665, 0.676], ["Tb", 0.7315, 0.5103, 0.9355], ["O", 0.2268, 0.9309, 0.6449], ["O", 0.7696, 0.0254, 0.8616], ["Tb", 0.5268, 0.1531, 0.9346], ["Tb", 0.2872, 0.478, 0.8709], ["Tb", 0.3091, 0.8119, 0.9335], ["Tb", 0.0183, 0.9014, 0.9335], ["Tb", 0.0156, 0.3294, 0.8166], ["Tb", 0.5481, 0.9721, 0.8723], ["Tb", 0.1623, 0.7156, 0.857], ["Tb", 0.673, 0.5179, 0.6752], ["Tb", 0.1451, 0.3852, 0.7437], ["O", 0.8466, 0.682, 0.649], ["Tb", 0.571, 0.418, 0.8707], ["O", 0.3289, 0.6703, 0.6518], ["Tb", 0.996, 0.1064, 0.8748], ["O", 0.8362, 0.5952, 0.7689], ["O", 0.672, 0.3252, 0.961], ["O", 0.0434, 0.5224, 0.7413], ["O", 0.6122, 0.317, 0.6472], ["O", 0.6914, 0.126, 0.9118], ["O", 0.8488, 0.1748, 0.6516], ["O", 0.063, 0.1488, 0.8274], ["O", 0.564, 0.8234, 0.9042], ["O", 0.1543, 0.3216, 0.9603], ["O", 0.1625, 0.8451, 0.9576], ["Tb", 0.0983, 0.7283, 0.7628], ["O", 0.1237, 0.7657, 0.8097], ["O", 0.8532, 0.3603, 0.8348], ["O", 0.8005, 0.4319, 0.6975], ["O", 0.4548, 0.1042, 0.6924], ["O", 0.9585, 0.0155, 0.9605], ["O", 0.1753, 0.0965, 0.6923], ["O", 0.6484, 0.8144, 0.9625], ["O", 0.578, 0.3952, 0.8214], ["O", 0.9487, 0.8804, 0.7122], ["O", 0.4958, 0.9714, 0.9599], ["Tb", 0.4781, 0.4221, 0.7395], ["O", 0.6366, 0.5993, 0.9014], ["Tb", 0.8058, 0.4007, 0.7443], ["Tb", 0.031, 0.8581, 0.6723], ["O", 0.3219, 0.467, 0.9145], ["O", 0.4966, 0.6125, 0.8468], ["O", 0.3319, 0.7416, 0.776], ["O", 0.8568, 0.7017, 0.9581], ["Tb", 0.0325, 0.533, 0.6888], ["Tb", 0.1207, 0.4604, 0.9318], ["Tb", 0.48, 0.7387, 0.7444], ["O", 0.5199, 0.5391, 0.6465], ["O", 0.351, 0.1511, 0.9616], ["O", 0.0036, 0.8869, 0.7722], ["O", 0.5738, 0.1682, 0.8533], ["O", 0.4715, 0.883, 0.7159], ["Tb", 0.2995, 0.2764, 0.935], ["O", 0.1747, 0.5312, 0.8388], ["Tb", 0.5051, 0.6417, 0.9348], ["O", 0.7648, 0.4407, 0.8933], ["Tb", 0.34, 0.4944, 0.6759], ["Tb", 0.3026, 0.2723, 0.8083], ["Tb", 0.7483, 0.9816, 0.9331], ["O", 0.3548, 0.532, 0.7249], ["O", 0.8164, 0.7632, 0.8337], ["O", 0.9971, 0.1586, 0.7333], ["O", 0.3819, 0.8263, 0.8401]]}, "structure_after_r2scan": {"lattice_angstrom": [[9.567, 5.524, 0.0], [-9.567, 5.524, 0.0], [0.0, 0.0, 46.179]], "sites_fractional": [["Ga", 0.9986, 0.5, 0.6083], ["Ga", 0.1776, 0.8469, 0.6081], ["Ga", 0.9981, 0.999, 0.6074], ["Ga", 0.1729, 0.3307, 0.6093], ["Ga", 0.3296, 0.6662, 0.6114], ["Ga", 0.3347, 0.167, 0.5961], ["Ga", 0.5016, 0.5087, 0.6079], ["Ga", 0.6679, 0.8348, 0.6015], ["Ga", 0.5114, 0.0057, 0.6083], ["Ga", 0.6648, 0.3368, 0.6086], ["Ga", 0.8394, 0.6693, 0.6091], ["Ga", 0.8395, 0.1721, 0.6114], ["N", 0.1687, 0.673, 0.5952], ["N", 0.3461, 0.0049, 0.5916], ["N", 0.165, 0.1639, 0.5921], ["N", 0.3323, 0.5032, 0.5945], ["N", 0.4979, 0.8309, 0.5944], ["N", 0.4999, 0.3401, 0.5928], ["N", 0.6729, 0.6705, 0.5932], ["N", 0.8329, 0.0042, 0.5936], ["N", 0.6751, 0.1745, 0.5945], ["N", 0.8303, 0.5009, 0.5936], ["N", 0.0051, 0.8358, 0.5939], ["N", 0.0068, 0.3332, 0.5949], ["Ga", 0.1669, 0.667, 0.5527], ["Ga", 0.3346, 0.9973, 0.5498], ["Ga", 0.1634, 0.1669, 0.55], ["Ga", 0.3323, 0.5007, 0.5523], ["Ga", 0.4975, 0.8321, 0.5515], ["Ga", 0.5035, 0.3373, 0.5503], ["Ga", 0.6683, 0.6663, 0.551], ["Ga", 0.8341, 0.0025, 0.5512], ["Ga", 0.6689, 0.1683, 0.5524], ["Ga", 0.8333, 0.5004, 0.5519], ["Ga", 0.0004, 0.8328, 0.5519], ["Ga", 0.0006, 0.3331, 0.5527], ["N", 0.0, 0.5, 0.5375], ["N", 0.1667, 0.8333, 0.5375], ["N", 0.0, 0.0, 0.5375], ["N", 0.1667, 0.3333, 0.5375], ["N", 0.3333, 0.6667, 0.5375], ["N", 0.3333, 0.1667, 0.5375], ["N", 0.5, 0.5, 0.5375], ["N", 0.6667, 0.8333, 0.5375], ["N", 0.5, 0.0, 0.5375], ["N", 0.6667, 0.3333, 0.5375], ["N", 0.8333, 0.6667, 0.5375], ["N", 0.8333, 0.1667, 0.5375], ["Ga", 0.0, 0.5, 0.4951], ["Ga", 0.1667, 0.8333, 0.4951], ["Ga", 0.0, 0.0, 0.4951], ["Ga", 0.1667, 0.3333, 0.4951], ["Ga", 0.3333, 0.6667, 0.4951], ["Ga", 0.3333, 0.1667, 0.4951], ["Ga", 0.5, 0.5, 0.4951], ["Ga", 0.6667, 0.8333, 0.4951], ["Ga", 0.5, 0.0, 0.4951], ["Ga", 0.6667, 0.3333, 0.4951], ["Ga", 0.8333, 0.6667, 0.4951], ["Ga", 0.8333, 0.1667, 0.4951], ["N", 0.1667, 0.6667, 0.4812], ["N", 0.3333, 1.0, 0.4812], ["N", 0.1667, 0.1667, 0.4812], ["N", 0.3333, 0.5, 0.4812], ["N", 0.5, 0.8333, 0.4812], ["N", 0.5, 0.3333, 0.4812], ["N", 0.6667, 0.6667, 0.4812], ["N", 0.8333, 1.0, 0.4812], ["N", 0.6667, 0.1667, 0.4812], ["N", 0.8333, 0.5, 0.4812], ["N", 0.0, 0.8333, 0.4812], ["N", 1.0, 0.3333, 0.4812], ["Ga", 0.1667, 0.6667, 0.4389], ["Ga", 0.3333, 1.0, 0.4389], ["Ga", 0.1667, 0.1667, 0.4389], ["Ga", 0.3333, 0.5, 0.4389], ["Ga", 0.5, 0.8333, 0.4389], ["Ga", 0.5, 0.3333, 0.4389], ["Ga", 0.6667, 0.6667, 0.4389], ["Ga", 0.8333, 1.0, 0.4389], ["Ga", 0.6667, 0.1667, 0.4389], ["Ga", 0.8333, 0.5, 0.4389], ["Ga", 0.0, 0.8333, 0.4389], ["Ga", 1.0, 0.3333, 0.4389], ["N", 0.0, 0.5, 0.425], ["N", 0.1667, 0.8333, 0.425], ["N", 0.0, 0.0, 0.425], ["N", 0.1667, 0.3333, 0.425], ["N", 0.3333, 0.6667, 0.425], ["N", 0.3333, 0.1667, 0.425], ["N", 0.5, 0.5, 0.425], ["N", 0.6667, 0.8333, 0.425], ["N", 0.5, 0.0, 0.425], ["N", 0.6667, 0.3333, 0.425], ["N", 0.8333, 0.6667, 0.425], ["N", 0.8333, 0.1667, 0.425], ["Ga", 0.0, 0.5, 0.3826], ["Ga", 0.1667, 0.8333, 0.3826], ["Ga", 0.0, 0.0, 0.3826], ["Ga", 0.1667, 0.3333, 0.3826], ["Ga", 0.3333, 0.6667, 0.3826], ["Ga", 0.3333, 0.1667, 0.3826], ["Ga", 0.5, 0.5, 0.3826], ["Ga", 0.6667, 0.8333, 0.3826], ["Ga", 0.5, 0.0, 0.3826], ["Ga", 0.6667, 0.3333, 0.3826], ["Ga", 0.8333, 0.6667, 0.3826], ["Ga", 0.8333, 0.1667, 0.3826], ["N", 0.1667, 0.6667, 0.3688], ["N", 0.3333, 1.0, 0.3688], ["N", 0.1667, 0.1667, 0.3688], ["N", 0.3333, 0.5, 0.3688], ["N", 0.5, 0.8333, 0.3688], ["N", 0.5, 0.3333, 0.3688], ["N", 0.6667, 0.6667, 0.3688], ["N", 0.8333, 1.0, 0.3688], ["N", 0.6667, 0.1667, 0.3688], ["N", 0.8333, 0.5, 0.3688], ["N", 0.0, 0.8333, 0.3688], ["N", 1.0, 0.3333, 0.3688], ["H", 0.3333, 1.0, 0.3467], ["H", 0.1667, 0.1667, 0.3467], ["H", 0.3333, 0.5, 0.3467], ["H", 0.5, 0.8333, 0.3467], ["H", 0.6667, 0.6667, 0.3467], ["H", 0.6667, 0.1667, 0.3467], ["H", 0.8333, 0.5, 0.3467], ["H", 0.0, 0.8333, 0.3467], ["H", 1.0, 0.3333, 0.3467], ["Ga", 0.9926, 0.4998, 0.9971], ["Ga", 0.1629, 0.8323, 0.9984], ["Ga", 0.9941, 0.0024, 0.9991], ["Ga", 0.1636, 0.3291, 0.9999], ["Ga", 0.3272, 0.6584, 0.9991], ["Ga", 0.3331, 0.1592, 0.0009], ["Ga", 0.5013, 0.4918, 0.9996], ["Ga", 0.6591, 0.825, 0.0016], ["Ga", 0.493, 0.988, 0.9998], ["Ga", 0.6643, 0.3308, 0.0006], ["Ga", 0.8351, 0.672, 0.9983], ["Ga", 0.8313, 0.1663, 0.0084], ["N", 0.1618, 0.6635, 0.0126], ["N", 0.3305, 0.9922, 0.0145], ["N", 0.1645, 0.163, 0.0137], ["N", 0.3333, 0.4952, 0.0132], ["N", 0.4926, 0.8242, 0.0146], ["N", 0.4978, 0.3272, 0.015], ["N", 0.6657, 0.6618, 0.0141], ["N", 0.8267, 0.9962, 0.0148], ["N", 0.6605, 0.1603, 0.0141], ["N", 0.8303, 0.5015, 0.0133], ["N", 0.9994, 0.8372, 0.0132], ["N", 0.9985, 0.335, 0.014], ["Ga", 0.1663, 0.6668, 0.0551], ["Ga", 0.3323, 0.9984, 0.0561], ["Ga", 0.1666, 0.1661, 0.0558], ["Ga", 0.3342, 0.5001, 0.0556], ["Ga", 0.4983, 0.8318, 0.0563], ["Ga", 0.4995, 0.3329, 0.0564], ["Ga", 0.6669, 0.6651, 0.056], ["Ga", 0.8329, 0.9976, 0.0573], ["Ga", 0.6635, 0.1658, 0.057], ["Ga", 0.8336, 0.5012, 0.0554], ["Ga", 0.0003, 0.8336, 0.0555], ["Ga", 0.0024, 0.3366, 0.0567], ["N", 0.0, 0.5, 0.0701], ["N", 0.1667, 0.8333, 0.0701], ["N", 0.0, 0.0, 0.0701], ["N", 0.1667, 0.3333, 0.0701], ["N", 0.3333, 0.6667, 0.0701], ["N", 0.3333, 0.1667, 0.0701], ["N", 0.5, 0.5, 0.0701], ["N", 0.6667, 0.8333, 0.0701], ["N", 0.5, 0.0, 0.0701], ["N", 0.6667, 0.3333, 0.0701], ["N", 0.8333, 0.6667, 0.0701], ["N", 0.8333, 0.1667, 0.0701], ["Ga", 0.0, 0.5, 0.1125], ["Ga", 0.1667, 0.8333, 0.1125], ["Ga", 0.0, 0.0, 0.1125], ["Ga", 0.1667, 0.3333, 0.1125], ["Ga", 0.3333, 0.6667, 0.1125], ["Ga", 0.3333, 0.1667, 0.1125], ["Ga", 0.5, 0.5, 0.1125], ["Ga", 0.6667, 0.8333, 0.1125], ["Ga", 0.5, 0.0, 0.1125], ["Ga", 0.6667, 0.3333, 0.1125], ["Ga", 0.8333, 0.6667, 0.1125], ["Ga", 0.8333, 0.1667, 0.1125], ["N", 0.1667, 0.6667, 0.1263], ["N", 0.3333, 1.0, 0.1263], ["N", 0.1667, 0.1667, 0.1263], ["N", 0.3333, 0.5, 0.1263], ["N", 0.5, 0.8333, 0.1263], ["N", 0.5, 0.3333, 0.1263], ["N", 0.6667, 0.6667, 0.1263], ["N", 0.8333, 1.0, 0.1263], ["N", 0.6667, 0.1667, 0.1263], ["N", 0.8333, 0.5, 0.1263], ["N", 0.0, 0.8333, 0.1263], ["N", 1.0, 0.3333, 0.1263], ["Ga", 0.1667, 0.6667, 0.1687], ["Ga", 0.3333, 1.0, 0.1687], ["Ga", 0.1667, 0.1667, 0.1687], ["Ga", 0.3333, 0.5, 0.1687], ["Ga", 0.5, 0.8333, 0.1687], ["Ga", 0.5, 0.3333, 0.1687], ["Ga", 0.6667, 0.6667, 0.1687], ["Ga", 0.8333, 1.0, 0.1687], ["Ga", 0.6667, 0.1667, 0.1687], ["Ga", 0.8333, 0.5, 0.1687], ["Ga", 0.0, 0.8333, 0.1687], ["Ga", 1.0, 0.3333, 0.1687], ["N", 0.0, 0.5, 0.1826], ["N", 0.1667, 0.8333, 0.1826], ["N", 0.0, 0.0, 0.1826], ["N", 0.1667, 0.3333, 0.1826], ["N", 0.3333, 0.6667, 0.1826], ["N", 0.3333, 0.1667, 0.1826], ["N", 0.5, 0.5, 0.1826], ["N", 0.6667, 0.8333, 0.1826], ["N", 0.5, 0.0, 0.1826], ["N", 0.6667, 0.3333, 0.1826], ["N", 0.8333, 0.6667, 0.1826], ["N", 0.8333, 0.1667, 0.1826], ["Ga", 0.0, 0.5, 0.225], ["Ga", 0.1667, 0.8333, 0.225], ["Ga", 0.0, 0.0, 0.225], ["Ga", 0.1667, 0.3333, 0.225], ["Ga", 0.3333, 0.6667, 0.225], ["Ga", 0.3333, 0.1667, 0.225], ["Ga", 0.5, 0.5, 0.225], ["Ga", 0.6667, 0.8333, 0.225], ["Ga", 0.5, 0.0, 0.225], ["Ga", 0.6667, 0.3333, 0.225], ["Ga", 0.8333, 0.6667, 0.225], ["Ga", 0.8333, 0.1667, 0.225], ["N", 0.1667, 0.6667, 0.2388], ["N", 0.3333, 1.0, 0.2388], ["N", 0.1667, 0.1667, 0.2388], ["N", 0.3333, 0.5, 0.2388], ["N", 0.5, 0.8333, 0.2388], ["N", 0.5, 0.3333, 0.2388], ["N", 0.6667, 0.6667, 0.2388], ["N", 0.8333, 1.0, 0.2388], ["N", 0.6667, 0.1667, 0.2388], ["N", 0.8333, 0.5, 0.2388], ["N", 0.0, 0.8333, 0.2388], ["N", 1.0, 0.3333, 0.2388], ["H", 0.3333, 1.0, 0.2609], ["H", 0.1667, 0.1667, 0.2609], ["H", 0.3333, 0.5, 0.2609], ["H", 0.5, 0.8333, 0.2609], ["H", 0.6667, 0.6667, 0.2609], ["H", 0.6667, 0.1667, 0.2609], ["H", 0.8333, 0.5, 0.2609], ["H", 0.0, 0.8333, 0.2609], ["H", 1.0, 0.3333, 0.2609], ["O", 0.0225, 0.3014, 0.8876], ["O", 0.2029, 0.4048, 0.7924], ["Tb", 0.3568, 0.9287, 0.8007], ["Tb", 0.6827, 0.1982, 0.6744], ["O", 0.2688, 0.2498, 0.7581], ["Tb", 0.7845, 0.0773, 0.754], ["O", 0.5169, 0.4752, 0.9599], ["Tb", 0.0342, 0.9045, 0.8181], ["O", 0.5733, 0.0527, 0.7823], ["O", 0.3195, 0.3037, 0.8571], ["O", 0.5751, 0.2964, 0.7586], ["Tb", 0.8057, 0.756, 0.7426], ["O", 0.717, 0.1739, 0.7222], ["O", 0.2095, 0.3003, 0.6473], ["O", 0.4375, 0.3634, 0.6927], ["O", 0.9768, 0.4896, 0.958], ["O", 0.9853, 0.0008, 0.6458], ["O", 0.1076, 0.383, 0.6939], ["O", 0.8591, 0.9061, 0.9032], ["Tb", 0.3527, 0.6161, 0.8089], ["O", 0.4535, 0.264, 0.9049], ["O", 0.1506, 0.092, 0.9052], ["O", 0.2723, 0.9536, 0.7558], ["O", 0.1359, 0.7562, 0.6971], ["O", 0.3142, 0.6385, 0.9587], ["Tb", 0.3526, 0.1849, 0.6651], ["O", 0.1059, 0.8813, 0.8635], ["Tb", 0.1282, 0.0447, 0.7383], ["Tb", 0.8058, 0.279, 0.8781], ["Tb", 0.3016, 0.0858, 0.8716], ["O", 0.286, 0.07, 0.8196], ["O", 0.1955, 0.636, 0.899], ["O", 0.4961, 0.5679, 0.7789], ["Tb", 0.6766, 0.5943, 0.8029], ["O", 0.5335, 0.0048, 0.6468], ["O", 0.6957, 0.8532, 0.76], ["O", 0.9675, 0.4805, 0.6458], ["Tb", 0.0145, 0.1616, 0.6787], ["Tb", 0.4854, 0.0756, 0.7374], ["O", 0.3769, 0.97, 0.8999], ["O", 0.6314, 0.6114, 0.7156], ["Tb", 0.6512, 0.2496, 0.8093], ["Tb", 0.6928, 0.7727, 0.8703], ["O", 0.881, 0.277, 0.7773], ["Tb", 0.3561, 0.8645, 0.6764], ["Tb", 0.726, 0.5039, 0.9356], ["O", 0.2247, 0.9256, 0.645], ["O", 0.7649, 0.0206, 0.8619], ["Tb", 0.5211, 0.1476, 0.9343], ["Tb", 0.2832, 0.474, 0.8705], ["Tb", 0.3033, 0.8051, 0.9334], ["Tb", 0.0133, 0.8923, 0.9329], ["Tb", 0.0081, 0.3129, 0.8168], ["Tb", 0.5406, 0.9637, 0.8721], ["Tb", 0.1541, 0.7077, 0.8561], ["Tb", 0.6666, 0.5196, 0.6754], ["Tb", 0.1316, 0.3753, 0.7442], ["O", 0.8436, 0.679, 0.6487], ["Tb", 0.5654, 0.4107, 0.8706], ["O", 0.3205, 0.6665, 0.6517], ["Tb", 0.9925, 0.0958, 0.8741], ["O", 0.8185, 0.5836, 0.7685], ["O", 0.6681, 0.3185, 0.9614], ["O", 0.0369, 0.5181, 0.7403], ["O", 0.6092, 0.3181, 0.6471], ["O", 0.6848, 0.1193, 0.9114], ["O", 0.844, 0.1679, 0.6512], ["O", 0.0569, 0.1336, 0.8266], ["O", 0.5595, 0.818, 0.9041], ["O", 0.1484, 0.3183, 0.9607], ["O", 0.158, 0.8385, 0.9582], ["Tb", 0.102, 0.7265, 0.7611], ["O", 0.1227, 0.7613, 0.8086], ["O", 0.8427, 0.348, 0.8334], ["O", 0.7948, 0.4355, 0.6985], ["O", 0.4526, 0.1009, 0.6916], ["O", 0.9589, 0.0112, 0.9602], ["O", 0.1724, 0.0899, 0.6916], ["O", 0.6442, 0.8121, 0.9626], ["O", 0.5625, 0.3872, 0.8206], ["O", 0.9357, 0.884, 0.7101], ["O", 0.4888, 0.966, 0.9603], ["Tb", 0.4701, 0.4147, 0.7395], ["O", 0.6303, 0.5922, 0.901], ["Tb", 0.8021, 0.3944, 0.745], ["Tb", 0.0268, 0.8555, 0.6719], ["O", 0.3149, 0.4611, 0.9147], ["O", 0.4913, 0.6057, 0.8459], ["O", 0.3259, 0.7346, 0.7743], ["O", 0.8517, 0.6963, 0.9584], ["Tb", 0.0261, 0.5297, 0.6889], ["Tb", 0.1118, 0.4528, 0.9312], ["Tb", 0.4794, 0.7283, 0.7432], ["O", 0.5152, 0.5401, 0.6462], ["O", 0.3462, 0.147, 0.962], ["O", 0.0021, 0.8753, 0.7703], ["O", 0.5653, 0.1638, 0.8536], ["O", 0.475, 0.8815, 0.7159], ["Tb", 0.2879, 0.2661, 0.9345], ["O", 0.1625, 0.5203, 0.8386], ["Tb", 0.5, 0.6355, 0.9347], ["O", 0.7599, 0.4333, 0.8932], ["Tb", 0.3323, 0.4898, 0.6762], ["Tb", 0.3064, 0.271, 0.8077], ["Tb", 0.7455, 0.9765, 0.9321], ["O", 0.3415, 0.5207, 0.725], ["O", 0.8123, 0.7582, 0.833], ["O", 0.9903, 0.1495, 0.7321], ["O", 0.3742, 0.8173, 0.84]]}, "definitions": "The barrier for holes is the channel's valence edge less the insulator's, and that for electrons is the insulator's conduction edge less the channel's. By our own rule, the glass's valence edge passes over one filled level for every 20 anions, which in oxides usually puts it 0.2 to 0.7 eV under the highest, and with nitrogen can put it further. Its conduction edge passes over up to as many empty levels that are spread over fewer than ten atoms.", "run_times": ["r²SCAN and HSE06 on the channel's crystal in our DFT code (4 atoms): 11 s on 16 vCPUs (Intel Xeon).", "melt, quench and vibrations of the glass with PET-MAD, 6 runs (95 atoms): 2,027 to 2,539 s each on 4 vCPUs (AMD EPYC).", "r²SCAN relaxation of the glass in our DFT code, 6 runs (95 atoms): 109 to 561 s each on 16 vCPUs (AMD EPYC, Intel Xeon).", "levels of the glass in our DFT code, once with HSE06 and twice with dielectric-dependent PBE0, 6 runs (95 atoms): 208 to 405 s each on 16 vCPUs (AMD EPYC).", "melt and quench of the insulator on the channel with PET-MAD, 10 runs (277 atoms): 827 to 2,164 s each on 16 vCPUs (AMD EPYC, Intel Xeon).", "r²SCAN relaxation of the stack in our DFT code, 10 runs (367 atoms): 367 to 754 s each on 16 vCPUs (AMD EPYC, Intel Xeon)."]}